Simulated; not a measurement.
{"title": "Solution and diffusion of O in amorphous Ni₅₀Zr₅₀", "host": "amorphous Ni₅₀Zr₅₀", "guest": "O", "method": "Plane-wave PAW DFT in VASP 6.6.1, as means over periodic cells of 100 to 120 atoms that learned potentials quenched. The learned potential PET-MAD-S 1.6 mapped the guest's sites and hops. r²SCAN chose among them, and relaxed the lowest site and the highest saddle. PBEsol and RPBE are single points on those structures, scaled to their own volumes of the host, and may themselves prefer others. The searches, relaxations and vibrations used 400 eV, the k-point (¼, ¼, ¼), Gaussian smearing of 0.15 eV and, for most elements, cheaper PAW files. The final single points used 500 eV, a shifted 2×2×2 mesh and smearing of 0.1 eV, extrapolated to none, with the files O_GW_new, Ni, Zr_sv. Atoms were moved without spin. r²SCAN's final run was repeated from starting moments for the glass alone, and for another structure if that or a rough test of its own gained over 0.01 eV. The lower counts, and the other methods have no spin. r²SCAN favours moments, so a few μB in a cell needn't mean that the real glass is magnetic. The potential's own forces on the glass alone were subtracted from it, and we added weak springs against the glass's rearrangements, which it puts too low. Sites and tops were ranked by DFT's single points, less the potential's estimate of their further relaxation, and it also chose the steps of DFT's relaxations. The highest saddle was converged on DFT's forces, has a negative curvature along its mode, and was relaxed to both sides. The energies of the other sites and tops are r²SCAN's single points at structures that the potential relaxed, and so are too high, and can lie over the converged saddle. The chain's neighbours and jumps are all the potential's, and its sample of places is spread evenly over the potential's ranking.", "lab_check": "This sort of case hasn't been checked against measurements. For H in metallic glasses, the same calculation mostly gave barriers that were too high, by 30 to 80%, and too low a D.", "known_errors": "Six cells with H, O or F were repeated in r²SCAN in four ways: on a 3×3×3 mesh, at 600 eV with more exact PAW files, relaxed on the final settings, and in a second program (our DFT code). The activation energy of diffusion moved by at most 0.08 eV or 6%, and the solution energy by at most 0.03 eV or 14% for H, and 0.11 eV or 3% for O and F. The search can err by more. A harder map, from another seed, changed neither energy in three cells with H. In six with O or F it left the solution energy alone, and changed the activation energy by −7 to +3%, or once by −13% through a fall of the glass's own. In three with Cl it moved the solution energy by −0.9 to +0.2 eV (up to 70%), and the activation energy by −8 to +39%. Relaxing four more sites in DFT gave a lower total energy in 2 of 12 cells with O or F, by 8 and 24% of the activation energy, perhaps through falls of the glass's own. No other guest had these tests. They came before a further search, with the guest in each host atom's place, which a cell names if it had it. Between the cells of one glass, the activation energy of diffusion has a standard deviation of about 15%. The solution energy's is 0.06 eV for H in alloys and 0.2 eV in nitrides and carbides (of a typical 0.4 eV), 0.2 to 0.3 eV for N, O and F (about 10%), 0.3 to 0.4 eV for B, C and Cl (35 to 50%), and 0.2, 0.45 and 0.7 eV for He, S and Ar (about 20%). Br's is 0.7 eV, as large as its typical value. A smaller difference between two hosts may be chance.", "the_host": {"cells": "3 periodic cells with no surface, chosen from four or five for a low energy and no strong Bragg peak, though so small a cell can be partly ordered or demixed. Learned potentials quenched them from the melt (NEP89, under 1 GPa, at about 1, 20 and 30 K/ps). The learned PET-MAD-S 1.6 annealed each briefly and kept whichever of 380 or more local disturbances, swaps of unlike atoms among them, lowered it, and r²SCAN relaxed it to about zero stress, in our DFT code, which also gave its density and modulus. Such a glass can still settle further, and a deposited film can be more porous, less pure or crystalline.", "atoms_in_a_cell": {"Ni": 50, "Zr": 50}, "density_g_cm3": 7.52, "rough_bulk_modulus_GPa": 140.0}, "definitions": "The guest is one added, neutral atom in a cell of fixed size. No atom is taken out, so a slow reaction with the film could end lower. Its solution energy is that of the lowest site found, over the glass and one atom's share of triplet O₂ gas, in the same method. The activation energy of permeation is that of the highest saddle on the lowest chain of hops found that repeats without end, in whichever direction is easiest, from the same zero, and can be negative. That of diffusion is the difference of the two. Both are for a dilute guest that has found the lowest site, with no pores, surfaces or other guests, and none of the three includes vibrations. A chain restores the glass once in each period, so any easier way that leaves it changed, as by trading places with its atoms, is missed. Sites at which the potential shows that the glass has had a fall of its own aren't used. Where DFT still finds that the glass's moves at the site or the saddle lower it without the guest, that energy counts from the lower glass. The guest's own damage can hide such a fall, and none is taken out of the total energies of the chain and the other places. Vibrations are the guest's own, harmonic, with the host held, and at the saddle the two highest count. All three can be real there, since the unstable mode also moves the host. A zero-point term is to be added to its energy. D can be off by several orders of magnitude, and by most when cold. It's the chain's mean squared jump times the quantum harmonic rate from the lowest site over the highest saddle, with no tunnelling, no other sites filled and no other saddles. Its mean over the cells is geometric. A partial volume comes from the rise in pressure and the host's rough bulk modulus, and so does the estimated change at a relaxed volume, which isn't included in any value. Neighbours are at most 15% farther than the nearest atom, or 28% once each distance is divided by the sum of the two covalent radii. atoms_near gives the x, y and z from the guest, in Å, of the atoms within 3.4 Å. Charges are Bader's.", "means_over_the_cells": {"solution_energy_eV": {"r²SCAN": -5.39, "PBEsol": -5.12, "RPBE": -4.49}, "activation_energy_of_permeation_eV": {"r²SCAN": -3.63, "PBEsol": -3.43, "RPBE": -2.91}, "activation_energy_of_diffusion_eV": {"r²SCAN": 1.76, "PBEsol": 1.69, "RPBE": 1.58}, "zero-point_terms_eV": {"r²SCAN": {"solution_energy": 0.02, "activation_energy_of_permeation": 0.0, "activation_energy_of_diffusion": -0.02}}, "log10_of_D_in_m²_per_s": {"25 °C": {"r²SCAN": -36.2, "PBEsol": -35.1, "RPBE": -33.3, "spread": 2.9}, "100 °C": {"r²SCAN": -30.3, "PBEsol": -29.4, "RPBE": -28.0, "spread": 2.3}, "400 °C": {"r²SCAN": -19.7, "PBEsol": -19.2, "RPBE": -18.4, "spread": 1.3}}, "log10_of_the_ideal_gas's_pressure_in_bar_that_half_fills_the_lowest_site": {"25 °C": {"r²SCAN": -172.8, "PBEsol": -163.7, "RPBE": -142.6, "spread": 30.2}, "100 °C": {"r²SCAN": -136.2, "PBEsol": -128.9, "RPBE": -112.1, "spread": 24.1}, "400 °C": {"r²SCAN": -71.5, "PBEsol": -67.5, "RPBE": -58.1, "spread": 13.4}}}, "methods_agree_on_the_sign_of": {"solution_energy": true, "activation_energy_of_permeation": true}, "methods'_spread_as_a_%_of_the_activation_energy_of_diffusion": 10, "by_cell": {"cell 1": {"search": "On the potential, 220 starts, 100 shakes of the lower sites and 302 rough paths gave sites at 156 places over 1 Å apart, and 28 saddles. No saddles were found to join 11 of the paths that were refined, which count by their highest points. In its further search for the lowest site, 1021 starts had the guest in a host atom's place, and that atom in a hole beside it.", "solution_energy_eV": {"r²SCAN": -5.57, "PBEsol": -5.33, "RPBE": -4.63}, "activation_energy_of_permeation_eV": {"r²SCAN": -3.67, "PBEsol": -3.45, "RPBE": -2.94}, "activation_energy_of_diffusion_eV": {"r²SCAN": 1.9, "PBEsol": 1.88, "RPBE": 1.68}, "r²SCAN": {"lowest_site": {"neighbours_Å": "Zr 2.25, Zr 2.32, Zr 2.33, Zr 2.33, Zr 2.33, Zr 2.35", "charge_e": -1.46, "cell's_moment_μB": {"with_the_guest": 0.0, "glass_alone": 0.0}, "wavenumbers_per_cm": "326, 346, 379", "partial_volume_Å³": 2.1, "estimated_change_at_a_relaxed_volume_eV": 0.0, "host's_largest_move_Å": "Ni 4.05", "without_the_guest": "the glass relaxes to another state, at +0.08 eV on the searches' settings", "atoms_near": "Zr 0.53 -2.09 -0.65; Zr -1.77 -0.22 -1.49; Zr -1.07 1.99 0.57; Zr 1.84 0.08 1.44; Zr 1.37 0.93 -1.64; Zr -1.47 -0.71 1.68; Ni -1.16 2.06 -2.26; Ni 0.30 1.50 2.90; Ni 3.04 -1.24 -0.67"}, "highest_saddle": {"neighbours_Å": "Ni 1.92, Zr 2.06, Zr 2.10, Zr 2.17", "charge_e": -1.34, "cell's_moment_μB": {"with_the_guest": 0.0, "glass_alone": 0.0}, "wavenumbers_per_cm": "225, 375, 523", "partial_volume_Å³": 8.0, "estimated_change_at_a_relaxed_volume_eV": -0.02, "host's_largest_move_Å": "Ni 0.53", "without_the_guest": "the glass relaxes back", "atoms_near": "Ni 0.83 1.49 -0.89; Zr -0.20 -2.00 -0.41; Zr 0.96 0.54 1.78; Zr -1.95 0.94 0.01; Zr 2.68 -0.56 -0.64; Ni 1.08 -2.23 1.72; Ni -2.63 -1.57 0.38; Ni -1.08 1.91 -2.41; Zr 0.66 0.21 -3.24; Ni -0.56 3.30 -0.08; Ni -1.41 1.86 2.43"}, "total_energies_over_the_lowest_site's_on_the_searches'_settings_eV": {"an_even_sample_of_the_places": [["1 Ni, 5 Zr", 1.08], ["1 Ni, 4 Zr", 1.19], ["1 Ni, 4 Zr", 1.71], ["1 Ni, 4 Zr", 1.74], ["2 Ni, 4 Zr", 1.76], ["1 Ni, 3 Zr", 2.01], ["1 Ni, 3 Zr", 2.24], ["2 Ni, 3 Zr", 2.17], ["1 Ni, 3 Zr", 2.35], ["3 Ni, 3 Zr", 2.65]], "one_period_of_the_chain": [{"from": "1 Ni, 4 Zr", "site_eV": 1.05, "jump_Å": 2.2, "through": "1 Ni, 3 Zr", "converged_saddle_eV": 1.96}, {"from": "1 Ni, 5 Zr", "site_eV": 1.73, "jump_Å": 0.2, "through": "1 Ni, 5 Zr", "top_eV": 1.72}, {"from": "1 Ni, 5 Zr", "site_eV": 1.74, "jump_Å": 0.2, "through": "1 Ni, 5 Zr", "top_eV": 1.79}, {"from": "5 Zr", "site_eV": 1.78, "jump_Å": 1.8, "through": "4 Zr", "top_eV": 1.99}, {"from": "4 Zr", "site_eV": 1.57, "jump_Å": 0.2, "through": "4 Zr", "top_eV": 1.52}, {"from": "4 Zr", "site_eV": 1.29, "jump_Å": 0.1, "through": "4 Zr", "top_eV": 1.44}, {"from": "4 Zr", "site_eV": 1.41, "jump_Å": 1.5, "through": "3 Zr", "top_eV": 1.68}, {"from": "4 Zr", "site_eV": 0.83, "jump_Å": 3.0, "through": "3 Zr", "rough_path's_top_eV": 0.98}, {"from": "4 Zr", "site_eV": 0.54, "jump_Å": 0.2, "saddle": "none on the potential"}, {"from": "5 Zr", "site_eV": 0.73, "jump_Å": 0.4, "saddle": "none on the potential"}, {"from": "5 Zr", "site_eV": 0.86, "jump_Å": 1.8, "through": "1 Ni, 5 Zr", "rough_path's_top_eV": 1.16}, {"from": "1 Ni, 4 Zr", "site_eV": 1.09, "jump_Å": 1.3, "through": "1 Ni, 4 Zr", "top_eV": 2.03}, {"from": "1 Ni, 4 Zr", "site_eV": 2.01, "jump_Å": 0.6, "through": "1 Ni, 4 Zr", "top_eV": 2.0}, {"from": "1 Ni, 3 Zr", "site_eV": 1.85, "jump_Å": 1.2, "through": "1 Ni, 3 Zr", "top_eV": 1.88}, {"from": "1 Ni, 3 Zr", "site_eV": 1.76, "jump_Å": 0.7, "saddle": "none on the potential"}, {"from": "1 Ni, 5 Zr", "site_eV": 1.73, "jump_Å": 0.4, "through": "1 Ni, 4 Zr", "top_eV": 1.72}, {"from": "1 Ni, 4 Zr", "site_eV": 1.73, "jump_Å": 1.6, "through": "1 Ni, 3 Zr", "top_eV": 2.08}, {"from": "1 Ni, 3 Zr", "site_eV": 1.92, "jump_Å": 2.1, "through": "1 Ni, 3 Zr", "top_eV": 1.95}]}}}, "cell 2": {"search": "On the potential, 220 starts, 100 shakes of the lower sites and 211 rough paths gave sites at 143 places over 1 Å apart, and 35 saddles. No saddles were found to join 1 of the paths that were refined, which count by their highest points. In its further search for the lowest site, 1003 starts had the guest in a host atom's place, and that atom in a hole beside it.", "solution_energy_eV": {"r²SCAN": -5.33, "PBEsol": -5.05, "RPBE": -4.39}, "activation_energy_of_permeation_eV": {"r²SCAN": -3.61, "PBEsol": -3.42, "RPBE": -2.83}, "activation_energy_of_diffusion_eV": {"r²SCAN": 1.72, "PBEsol": 1.63, "RPBE": 1.56}, "r²SCAN": {"lowest_site": {"neighbours_Å": "Zr 2.25, Zr 2.26, Zr 2.27, Zr 2.34, Zr 2.34, Zr 2.39", "charge_e": -1.5, "cell's_moment_μB": {"with_the_guest": 0.0, "glass_alone": 0.0}, "wavenumbers_per_cm": "324, 365, 394", "partial_volume_Å³": 5.5, "estimated_change_at_a_relaxed_volume_eV": -0.01, "host's_largest_move_Å": "Ni 4.19", "without_the_guest": "the glass relaxes to another state, at +0.68 eV on the searches' settings", "atoms_near": "Zr -0.60 2.02 -0.77; Zr 2.13 0.38 -0.64; Zr 0.67 -2.05 0.73; Zr -2.06 -0.55 0.96; Zr 0.38 0.89 2.13; Zr -0.72 -1.12 -1.98"}, "highest_saddle": {"neighbours_Å": "Ni 1.99, Zr 2.08, Zr 2.21, Zr 2.46, Zr 2.50", "charge_e": -1.35, "cell's_moment_μB": {"with_the_guest": 0.0, "glass_alone": 0.0}, "wavenumbers_per_cm": "173i, 234, 482", "partial_volume_Å³": 4.7, "estimated_change_at_a_relaxed_volume_eV": -0.01, "host's_largest_move_Å": "Ni 0.49", "without_the_guest": "the glass relaxes back", "atoms_near": "Ni 1.88 0.31 -0.56; Zr -1.66 0.53 1.14; Zr 0.94 -1.73 1.01; Zr 0.38 2.41 -0.33; Zr -1.13 -1.92 -1.13; Ni -1.97 0.96 -1.61; Zr 0.42 0.29 -2.79; Zr 1.49 0.59 2.53; Ni 1.83 -1.98 -1.69"}, "total_energies_over_the_lowest_site's_on_the_searches'_settings_eV": {"an_even_sample_of_the_places": [["4 Zr", 0.64], ["1 Ni, 5 Zr", 0.91], ["1 Ni, 4 Zr", 1.27], ["1 Ni, 4 Zr", 1.39], ["1 Ni, 4 Zr", 1.53], ["1 Ni, 3 Zr", 1.78], ["2 Ni, 3 Zr", 1.82], ["1 Ni, 3 Zr", 1.83], ["2 Ni, 3 Zr", 1.97], ["2 Ni, 3 Zr", 2.56]], "one_period_of_the_chain": [{"from": "1 Ni, 4 Zr", "site_eV": 1.36, "jump_Å": 1.7, "through": "1 Ni, 4 Zr", "converged_saddle_eV": 1.74}, {"from": "1 Ni, 4 Zr", "site_eV": 1.22, "jump_Å": 2.0, "through": "1 Ni, 3 Zr", "top_eV": 1.67}, {"from": "1 Ni, 5 Zr", "site_eV": 0.82, "jump_Å": 1.8, "through": "1 Ni, 4 Zr", "top_eV": 1.45}, {"from": "4 Zr", "site_eV": 0.89, "jump_Å": 1.4, "through": "4 Zr", "top_eV": 1.07}, {"from": "4 Zr", "site_eV": 0.63, "jump_Å": 1.2, "through": "4 Zr", "top_eV": 0.83}, {"from": "1 Ni, 4 Zr", "site_eV": 0.6, "jump_Å": 2.1, "through": "1 Ni, 3 Zr", "top_eV": 1.52}, {"from": "1 Ni, 3 Zr", "site_eV": 1.11, "jump_Å": 2.4, "through": "1 Ni, 2 Zr", "top_eV": 1.62}, {"from": "4 Zr", "site_eV": 0.1, "jump_Å": 1.2, "through": "3 Zr", "top_eV": 0.54}, {"from": "4 Zr", "site_eV": 0.49, "jump_Å": 2.1, "through": "1 Ni, 5 Zr", "top_eV": 1.14}, {"from": "1 Ni, 4 Zr", "site_eV": 1.13, "jump_Å": 2.2, "through": "2 Ni, 3 Zr", "top_eV": 1.58}, {"from": "1 Ni, 4 Zr", "site_eV": 1.03, "jump_Å": 0.5, "through": "4 Zr", "top_eV": 1.18}, {"from": "1 Ni, 4 Zr", "site_eV": 1.08, "jump_Å": 1.8, "through": "3 Zr", "top_eV": 1.79}, {"from": "1 Ni, 4 Zr", "site_eV": 1.14, "jump_Å": 2.1, "through": "2 Ni, 4 Zr", "top_eV": 1.57}, {"from": "1 Ni, 4 Zr", "site_eV": 1.3, "jump_Å": 1.6, "through": "4 Zr", "top_eV": 1.59}, {"from": "4 Zr", "site_eV": 0.71, "jump_Å": 1.9, "through": "1 Ni, 3 Zr", "top_eV": 1.23}, {"from": "1 Ni, 5 Zr", "site_eV": 0.89, "jump_Å": 2.1, "through": "3 Zr", "rough_path's_top_eV": 1.4}, {"from": "4 Zr", "site_eV": 0.21, "jump_Å": 1.9, "through": "1 Ni, 3 Zr", "top_eV": 1.3}, {"from": "1 Ni, 4 Zr", "site_eV": 0.99, "jump_Å": 2.3, "through": "1 Ni, 3 Zr", "top_eV": 1.61}, {"from": "5 Zr", "site_eV": 0.33, "jump_Å": 1.9, "through": "3 Zr", "top_eV": 1.65}]}}}, "cell 3": {"search": "On the potential, 220 starts, 100 shakes of the lower sites and 452 rough paths gave sites at 143 places over 1 Å apart, and 51 saddles. No saddles were found to join 14 of the paths that were refined, which count by their highest points. In its further search for the lowest site, 994 starts had the guest in a host atom's place, and that atom in a hole beside it.", "solution_energy_eV": {"r²SCAN": -5.27, "PBEsol": -4.98, "RPBE": -4.47}, "activation_energy_of_permeation_eV": {"r²SCAN": -3.62, "PBEsol": -3.42, "RPBE": -2.96}, "activation_energy_of_diffusion_eV": {"r²SCAN": 1.65, "PBEsol": 1.56, "RPBE": 1.5}, "r²SCAN": {"lowest_site": {"neighbours_Å": "Zr 2.09, Zr 2.13, Zr 2.13, Zr 2.14", "charge_e": -1.39, "cell's_moment_μB": {"with_the_guest": 0.0, "glass_alone": 0.0}, "wavenumbers_per_cm": "367, 408, 459", "partial_volume_Å³": 4.8, "estimated_change_at_a_relaxed_volume_eV": -0.01, "host's_largest_move_Å": "Zr 0.35", "without_the_guest": "the glass relaxes back", "atoms_near": "Zr 0.88 1.69 0.85; Zr -1.90 0.73 -0.63; Zr -0.57 -1.36 1.54; Zr 1.74 -0.86 -0.90; Ni 0.38 -3.05 -0.34; Ni -0.05 -0.98 -3.00; Ni 1.93 -0.50 2.45; Ni -1.32 2.10 2.07; Ni 2.58 1.74 -1.24"}, "highest_saddle": {"neighbours_Å": "Ni 1.92, Zr 2.05, Zr 2.09, Zr 2.45", "charge_e": -1.33, "cell's_moment_μB": {"with_the_guest": 0.0, "glass_alone": 0.0}, "wavenumbers_per_cm": "144i, 390, 544", "partial_volume_Å³": 6.5, "estimated_change_at_a_relaxed_volume_eV": -0.01, "host's_largest_move_Å": "Ni 0.66", "without_the_guest": "the glass relaxes back", "atoms_near": "Ni -1.68 -0.46 -0.82; Zr 1.47 0.16 1.42; Zr 1.04 0.04 -1.81; Zr -1.46 1.28 1.49; Zr 0.69 -2.73 0.04; Ni -1.63 -1.95 1.31; Zr -1.36 2.14 -1.76; Ni 0.69 2.95 1.11"}, "total_energies_over_the_lowest_site's_on_the_searches'_settings_eV": {"an_even_sample_of_the_places": [["4 Zr", 0.75], ["4 Zr", 0.96], ["2 Ni, 4 Zr", 0.82], ["2 Ni, 4 Zr", 1.18], ["1 Ni, 4 Zr", 1.62], ["1 Ni, 3 Zr", 1.48], ["1 Ni, 3 Zr", 1.88], ["2 Ni, 3 Zr", 1.62], ["2 Ni, 4 Zr", 2.1], ["3 Ni, 3 Zr", 2.2]], "one_period_of_the_chain": [{"from": "1 Ni, 4 Zr", "site_eV": 1.17, "jump_Å": 1.8, "through": "1 Ni, 3 Zr", "converged_saddle_eV": 1.6}, {"from": "1 Ni, 3 Zr", "site_eV": 1.09, "jump_Å": 1.6, "through": "3 Zr", "top_eV": 1.32}, {"from": "1 Ni, 4 Zr", "site_eV": 0.71, "jump_Å": 0.3, "saddle": "none on the potential"}, {"from": "1 Ni, 5 Zr", "site_eV": 0.65, "jump_Å": 0.1, "through": "1 Ni, 5 Zr", "top_eV": 0.68}, {"from": "1 Ni, 5 Zr", "site_eV": 0.73, "jump_Å": 2.6, "through": "3 Zr", "top_eV": 1.65}, {"from": "4 Zr", "site_eV": 0.34, "jump_Å": 2.1, "through": "1 Ni, 3 Zr", "top_eV": 1.23}, {"from": "1 Ni, 5 Zr", "site_eV": 0.64, "jump_Å": 0.0, "saddle": "none on the potential"}, {"from": "1 Ni, 5 Zr", "site_eV": 0.76, "jump_Å": 1.9, "through": "1 Ni, 3 Zr", "top_eV": 1.34}, {"from": "4 Zr", "site_eV": 0.61, "jump_Å": 2.3, "through": "1 Ni, 3 Zr", "top_eV": 1.48}, {"from": "1 Ni, 4 Zr", "site_eV": 1.59, "jump_Å": 0.1, "through": "1 Ni, 4 Zr", "top_eV": 1.6}, {"from": "1 Ni, 4 Zr", "site_eV": 1.59, "jump_Å": 2.0, "through": "1 Ni, 3 Zr", "top_eV": 1.63}, {"from": "5 Zr", "site_eV": 0.69, "jump_Å": 2.1, "through": "3 Zr", "top_eV": 1.72}, {"from": "1 Ni, 3 Zr", "site_eV": 1.45, "jump_Å": 2.5, "through": "1 Ni, 3 Zr", "top_eV": 1.73}, {"from": "4 Zr", "site_eV": 0.75, "jump_Å": 2.4, "through": "1 Ni, 3 Zr", "top_eV": 1.71}]}}}}, "doubts": ["Some of these results are doubtful; see the notes after them."], "notes_on_the_results": {"doubts": ["In cell 1, at the lowest site one of the host's Ni atoms has moved 4.0 Å, to another place. The search can miss lower sites of that sort, and the way to this one wasn't calculated.", "In cell 2, at the lowest site one of the host's Ni atoms has moved 4.2 Å, to another place. The search can miss lower sites of that sort, and the way to this one wasn't calculated."]}, "run_times": ["r²SCAN relaxation of the glass alone, in VASP, 3 runs (100 atoms): 781 to 1,090 s each on 16 vCPUs (AMD EPYC, Intel Xeon).", "a map of the guest's sites and hops on the learned potential PET-MAD-S 1.6, 3 runs (101 atoms): 2,341 to 4,844 s each on 32 vCPUs (AMD EPYC, Intel Xeon).", "r²SCAN single points, relaxations and vibrations at the guest's sites, in VASP, 6 runs (101 atoms): 2,765 to 9,303 s each on 32 vCPUs (AMD EPYC, Intel Xeon).", "final r²SCAN single point without spin, in VASP, 11 runs (100 to 101 atoms): 1,617 to 5,866 s each on 32 vCPUs (AMD EPYC, Intel Xeon).", "final r²SCAN single point with spin, in VASP, 3 runs (100 atoms): 4,635 to 12,361 s each on 32 vCPUs (AMD EPYC).", "r²SCAN single points with and without spin, in VASP, 8 runs (101 atoms): 1,195 to 2,384 s each on 16 vCPUs (AMD EPYC, Intel Xeon).", "final PBEsol single point without spin, in VASP, 11 runs (100 to 101 atoms): 488 to 1,126 s each on 32 vCPUs (AMD EPYC, Intel Xeon).", "final RPBE single point without spin, in VASP, 11 runs (100 to 101 atoms): 674 to 1,143 s each on 32 vCPUs (AMD EPYC, Intel Xeon).", "r²SCAN relaxation of the glass with its guest taken out, in VASP, 17 runs (100 atoms): 1,247 to 4,578 s each on 16 vCPUs (AMD EPYC, Intel Xeon).", "r²SCAN single points, saddles and vibrations along the guest's chains of hops, in VASP, 3 runs (101 atoms): 15,364 to 24,216 s each on 32 vCPUs (Intel Xeon).", "the guest in the host's atoms' places, on the learned potential PET-MAD-S 1.6, 3 runs (101 atoms): 1,831 to 2,232 s each on 32 vCPUs (AMD EPYC).", "r²SCAN single points of the guest's gas or crystal, in VASP (2 atoms): 526 s on 16 vCPUs (AMD EPYC).", "PBEsol single points of the guest's gas or crystal, in VASP (2 atoms): 488 s on 16 vCPUs (AMD EPYC).", "RPBE single points of the guest's gas or crystal, in VASP (2 atoms): 416 s on 16 vCPUs (AMD EPYC)."]}